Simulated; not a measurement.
{"film": "amorphous Ga₂O₃", "defect": "one H in an oxygen vacancy", "series": "Single H atoms in oxygen vacancies in amorphous Ga₂O₃, from site to site", "method": "Plane-wave PAW DFT in our DFT code, at the one k-point (¼, ¼, ¼) and at the film's own fixed lattice. r²SCAN found the structures, with the middle of a smooth cutoff at 330 eV in the searches and then at 540 eV. HSE06, DD-PBE0 and HISS are single points at those structures, at 510 eV. DD-PBE0 has 1/ε∞ = 0.307 of exact exchange, by the film's calculated ε∞, and HISS is a double range-separated hybrid. An even number of electrons was relaxed without spin, and then tested for a lower magnetic state in r²SCAN, but in the hybrids only at saddles with a narrow gap. \"HSE06, relaxed\" is no single point, but has each structure converged again in HSE06. At each charge DFT relaxed starting structures about the site, and for a full shell that stayed there a learned potential proposed more. The lowest form at the site was taken, which needn't be the lowest in the cell. Where hops were searched, it then settled, step by step, into any lower minimum that it reaches with its electrons kept, either over less than 0.2 eV or, if that minimum is no hop away, by a way no higher than its lowest hop. Values are for the settled form unless they say otherwise. Only forms with the H on metal were searched, and a hydroxyl beside trapped electrons may lie lower. Further electrons count as the defect's if a metal within 4.2 Å of the H has a good share of them, so their trap may be a new bond beside it. Some starts at −1 moved metals or an O by 1 to 3 Å to make room for one, and how fast such a form arises is unknown. The learned potential followed up only the first round of those starts, and only where that gave a new or lower form. A formation energy has the Fermi level at the conduction edge, counts O from ½O₂ and H from ½H₂ at rest, and has Kumagai and Oba's correction for a charge's images. A level (q/q′) is the Fermi level at which those charges tie. Levels are counted from the same method's conduction edge in the perfect cell, with its atoms at rest, so a negative one is in the gap and a positive one in the band. That edge is at Γ, from a 2×2×2 mesh. Electrons that spread over more than a quarter of the atoms are the band's, and give no value. Atoms' shares and charges, lengths and harmonic wavenumbers are r²SCAN's. A free energy adds the ideal gas and three modes for each atom that comes or goes, and no other change in the film's vibrations or edges. To see whether the glass itself had relaxed, each full shell's form was undone, with any missing O put back in the best of up to 25 holes. A form one hop away wasn't, and may include such a gain. It's the end of one of the lowest few hops, and others may end lower. In, Ga and Zn count as bonded to O within 2.65, 2.35 and 2.5 Å, and to H within 2.45, 2.2 and 2.25. A bond to O is broken or made if it passes that by 0.15 Å on both sides. Coordinates are in Å from the O, the vacant site, the H or the middle of two H.", "film's_making": "The film is modelled by 8 cubic, periodic and stoichiometric cells of 180 atoms, with no surface and no hydrogen of their own. A learned potential cooled each from a melt, at 10 K/ps from 1,900 to 700 K, at no pressure. r²SCAN relaxed the cells to zero pressure, though a cube keeps a shear stress of about 1 GPa, and aged them: it put a vacancy (neutral, and +2) or a proton at each O, or a hydride beside each metal atom, relaxed, undid that and relaxed again, and kept any form that was over 0.04 eV lower with no O–O or metal–metal bond. A wider search can still find lower ones. A sputtered or ALD film isn't made so, and its structure may differ.", "known_errors": "At 34 sites r²SCAN's search was repeated with twice the effort and another seed. Of their 60 forms, 49 kept their energy within 0.05 eV. Seven came out lower, by up to 0.4 eV (about 30% of r²SCAN's gap), and four higher, by up to 0.75. Forms in five compositions were relaxed again in cells eight times as large, in r²SCAN at the lower cutoff and with no new search. Some bare vacancies then gave their electrons to the band, and fell by 0.4 to 1.5 eV (30% of r²SCAN's gap or more), so the small cell can hold forms that a film wouldn't. They were all three neutral ones whose filled level lay within 0.3 eV of the conduction edge, three of 13 from there to 0.7, and seven of nine at +1 within 0.6, but none of 13 deeper forms. With electrons kept at the defect, 39 levels moved by 0.05 eV (root mean square; 4% of that gap), and 81 formation energies by 0.06, but 20 others, in which more than five atoms move over 0.5 Å, by 0.18 (15%). At the same structures, 16 r²SCAN levels differed in VASP by 0.04 eV, and 40 formation energies by 0.07 (root mean squares; 3 and 5% of the gap). From each method's conduction edge, 29 levels lay on average 0.57 eV higher in r²SCAN than in the RPA with G₀W₀'s edge, and 0.40 higher in HSE06 (19 and 14% of G₀W₀'s gap). DD-PBE0's and HISS's differed from the RPA's by 2 and 5% of it (root mean squares), though their gaps are 17% wider. Those tests were made before starts that rearrange the film were added at −1. With about twice the starts, that form's energy then stayed within 0.05 eV at 11 of 16 sites, fell at two, by up to 0.7 eV (about half of r²SCAN's gap), and rose at three, by up to 0.5. In cells eight times as large, 20 forms with two electrons trapped beside one H were relaxed again too. Five of the nine whose filled level lay over r²SCAN's conduction edge or within 0.3 eV of it gave them to the band, but none of 11 deeper ones. With their electrons kept, their levels moved by 0.05 eV (root mean square; 3% of r²SCAN's gap). ", "lab_check": "We found no measured thermodynamic level or formation energy of this defect in an amorphous film, so those and their trends with composition are unchecked. In crystalline ZnO, r²SCAN makes H on an O site a shallow donor, as is observed. Five of hydrogen's harmonic wavenumbers in crystalline ZnO and In₂O₃ were 5.3% from measured ones in r²SCAN (root mean square, with the stretches' anharmonicity taken out), which just misses our bar of 5%. This defect's two were 8% low and 5% high. HSE06's gap of amorphous InGaZnO₄ is 21% under measured ones, and DD-PBE0's and HISS's are 8 to 9% over.", "cell": {"atoms": "Ga72 O108", "side_Å": 12.88, "film's_density_g/cm³": 5.26}, "site": "cell 2, site 154 (Ga3), an O that was chosen at random, apart from its cell's others", "that_O_in_the_perfect_film": {"its_metals_(and_how_many_O_each_has)": "Ga at 1.85 Å (5 O), Ga at 1.85 Å (5 O), Ga at 1.96 Å (5 O)", "Bader_charge_e": -1.33, "electron's_potential_energy_over_the_mean_at_O_eV": 0.39, "atoms_within_3.5_Å_xyz": "O 0.00 0.00 0.00; Ga -0.33 1.22 -1.35; Ga 0.34 -0.10 1.82; Ga -1.52 -1.25 0.01; O -1.75 -0.36 -1.67; O -0.77 -1.66 1.68; O 0.75 2.66 -0.64; O 1.78 1.17 1.94; O -1.09 0.93 2.51; O 0.68 0.92 -2.96; Ga 1.83 2.61 0.84; O -1.39 -2.83 -1.00; O -1.96 2.22 -1.52; O 1.82 -1.25 2.57"}, "cell's_gap_eV": {"r²SCAN": 2.5, "HSE06": 3.67, "DD-PBE0": 4.98, "HISS": 4.73, "HSE06, relaxed": 3.7}, "calculated_static_permittivity_in_the_correction": 11.1, "charges": [{"charge": "+1", "starting_structures": "25", "hydrogen_is": "H on metal", "hydrogen": [{"nearest_O_Å": 2.488, "its_metals": "Ga at 1.74 Å (4 O), Ga at 1.77 Å (4 O)", "Bader_charge_e": -0.49}], "from_the_chosen_site_Å": 0.38, "film's_change": {"furthest_move": "O by 0.69 Å", "move_over_0.5_Å": "2 O and 1 Ga", "bonds_made": "1 Ga–O"}, "atoms_within_3.5_Å_xyz": "H 0.00 0.00 0.00; Ga 0.09 -0.35 1.70; Ga -0.56 0.96 -1.37; O -1.88 -0.59 -1.52; O 0.49 2.39 -0.65; O 1.55 0.88 1.85; O -1.13 -1.79 1.46; Ga -2.32 -1.50 0.07; O -1.23 0.70 2.50; Ga 1.60 2.36 0.80; O 0.44 0.62 -2.94; O 1.51 -1.52 2.50; O -2.22 1.93 -1.52", "H's_wavenumbers_cm⁻¹": [1552, 948, 700], "formation_energy_eV": {"r²SCAN": 3.67, "HSE06": 3.82, "DD-PBE0": 4.43, "HISS": 4.52, "HSE06, relaxed": 3.85}, "of_which_the_images'_correction_in_r²SCAN_eV": 0.14, "to_add_for_a_free_energy_eV": {"for its H, against 0.05 bar of H₂": {"100 °C": 0.31}, "note": "Those two gases can't be in equilibrium together. In H₂, water sets a far lower potential for O, which wasn't calculated."}}, {"charge": "0", "starting_structures": "11, of which 2 gave electrons to the conduction band and 3 trapped their charge elsewhere in the film", "hydrogen_is": "H on metal", "hydrogen": [{"nearest_O_Å": 2.667, "its_metals": "Ga at 1.55 Å (3 O)", "Bader_charge_e": -0.4}], "trapped_electrons": {"of_the_highest_filled_level": "Ga with 4 O has 23% (and gains 0.34 e), Ga with 4 O has 22% (and gains 0.32 e)", "closest_of_those_metals": "Ga–Ga at 3.39 Å, against 3.49 in the perfect film"}, "from_the_chosen_site_Å": 2.57, "film's_change": {"furthest_move": "Ga by 0.97 Å", "move_over_0.5_Å": "2 Ga and 2 O", "bonds_broken": "1 Ga–O", "bonds_made": "1 Ga–O"}, "trapped_electrons'_Kohn–Sham_level_eV": {"r²SCAN": -0.82, "HSE06": -1.38, "DD-PBE0": -2.49, "HISS": -1.94, "HSE06, relaxed": -1.4}, "formation_energy_eV": {"r²SCAN": 4.54, "HSE06": 4.51, "DD-PBE0": 4.62, "HISS": 4.93, "HSE06, relaxed": 4.51}}, {"charge": "−1", "starting_structures": "98, of which 15 gave electrons to the conduction band, 8 trapped their charge elsewhere in the film and 6 went to another place or bonding", "hydrogen_is": "H on metal", "hydrogen": [{"nearest_O_Å": 2.668, "its_metals": "Ga at 1.55 Å (3 O)", "Bader_charge_e": -0.39}], "trapped_electrons": {"of_the_highest_filled_level": "Ga with 3 O has 25% (and gains 0.75 e), Ga with 4 O has 19% (and gains 0.52 e)", "closest_of_those_metals": "Ga–Ga at 2.51 Å, against 3.49 in the perfect film"}, "from_the_chosen_site_Å": 2.55, "film's_change": {"furthest_move": "Ga by 0.99 Å", "move_over_0.5_Å": "3 Ga and 3 O", "bonds_broken": "2 Ga–O", "bonds_made": "1 Ga–O"}, "atoms_within_3.5_Å_xyz": "H 0.00 0.00 0.00; Ga 1.03 -0.87 -0.77; O 1.45 0.31 -2.21; Ga -0.21 1.31 -2.34; O -2.44 -0.94 0.64; O 2.40 -1.50 0.30; O -1.67 0.19 -2.35; O -2.55 1.53 0.02; O -0.01 -2.84 0.91; O 0.57 -2.41 -1.70; Ga -2.93 -0.21 -1.03; O -0.17 2.85 -1.33; Ga -1.11 3.13 0.38; Ga -2.91 0.66 1.62; O -1.66 0.55 2.99; Ga -1.87 -2.58 1.37", "H's_wavenumbers_cm⁻¹": [1967, 692, 612], "trapped_electrons'_Kohn–Sham_level_eV": {"r²SCAN": -1.65, "HSE06": -2.41, "DD-PBE0": -3.56, "HISS": -3.09, "HSE06, relaxed": -2.41}, "formation_energy_eV": {"r²SCAN": 3.7, "HSE06": 3.33, "DD-PBE0": 2.9, "HISS": 3.29, "HSE06, relaxed": 3.31}, "of_which_the_images'_correction_in_r²SCAN_eV": 0.12, "to_add_for_a_free_energy_eV": {"note": "Those two gases can't be in equilibrium together. In H₂, water sets a far lower potential for O, which wasn't calculated."}}], "level_(+1/−1)_from_the_conduction_edge_eV": {"r²SCAN": 0.01, "HSE06": -0.25, "DD-PBE0": -0.77, "HISS": -0.61, "HSE06, relaxed": -0.27}, "stable_charge_at_the_conduction_edge,_before_any_hop": {"r²SCAN": "+1", "HSE06": "−1", "DD-PBE0": "−1", "HISS": "−1", "HSE06, relaxed": "−1"}, "those_methods_agree_on_it": false, "formation_energy_of_this_site's_vacancy_with_no_H,_before_any_settling_elsewhere,_by_charge_eV": {"+2": {"r²SCAN": 4.61, "HSE06": 4.98, "DD-PBE0": 6.15, "HISS": 6.18, "HSE06, relaxed": 5.04}, "0": {"r²SCAN": 3.83, "HSE06": 3.64, "DD-PBE0": 3.74, "HISS": 4.0, "HSE06, relaxed": 3.65}}, "energy_of_filling_it_from_H₂,_for_each_H,_with_electrons_at_the_conduction_edge_eV": {"from charge 0 to +1": {"r²SCAN": -0.16, "HSE06": 0.18, "DD-PBE0": 0.69, "HISS": 0.52, "HSE06, relaxed": 0.21}, "from charge +2 to +1": {"r²SCAN": -0.93, "HSE06": -1.16, "DD-PBE0": -1.71, "HISS": -1.66, "HSE06, relaxed": -1.18}}, "note_on_the_runs": "A run of rough relaxations has up to four, with the time of all and the steps of the longest.", "run_times": ["rough r²SCAN relaxations of a search, in our DFT code, 12 runs (180 atoms): 33 to 371 s each on 8 vCPUs (AMD EPYC).", "relaxations with a learned potential, and not DFT, 2 runs (180 atoms): 6 to 8 s each on one shared H100.", "rough r²SCAN relaxations of a search, in our DFT code, 61 runs (180 atoms): 139 to 3,450 s each on 4 vCPUs (AMD EPYC, AMD EPYC 9755, Intel Xeon).", "r²SCAN relaxation and single point, in our DFT code, 7 runs (180 atoms): 156 to 558 s each on 8 vCPUs (AMD EPYC, AMD EPYC 9755, Intel Xeon).", "single points in HSE06, DD-PBE0, HISS, with the search for lower states, in our DFT code, 3 runs (180 atoms): 37 to 141 s each on one H100.", "HSE06 relaxation and single point, in our DFT code, 3 runs (180 atoms): 23 to 59 s each on one H100.", "single points in HSE06, DD-PBE0, HISS, with the search for lower states, in our DFT code, 2 runs (180 atoms): 35 to 41 s each on one H200.", "HSE06 relaxation and single point, in our DFT code, 2 runs (180 atoms): 20 to 21 s each on one H200.", "r²SCAN force constants by finite differences, in our DFT code, 3 runs (180 atoms): 248 to 341 s each on 8 vCPUs (AMD EPYC, AMD EPYC 9755).", "the molecule O₂ in each method, in our DFT code (2 atoms): 46 s on one H200.", "the molecule H₂ in each method, in our DFT code (2 atoms): 47 s on one H200.", "single points in r²SCAN, HSE06, DD-PBE0, HISS, with the search for lower states, in our DFT code (180 atoms): 117 s on one H200.", "single points in HSE06, with the search for lower states, in our DFT code (180 atoms): 35 s on one H200."]}